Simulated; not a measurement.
{"subject": "Diffusion of one B adatom on bare WC(0001), ending in W", "series": ["Adatoms on bare WC(0001), ending in W, in which the adatom changes", "B adatoms on bare faces of compounds and semiconductors, in which the substrate changes"], "substrate": "The cell has W₄₈C₃₆ and one adatom, in 10.07 × 10.07 Å at 120°, and is 24.0 Å high. The slab was cut from the bulk crystal, with 7 atomic layers, and W outermost on both sides. The lowest 3 are held at the bulk's places. Its lattice constants are r²SCAN+rVV10's. The clean slab was relaxed in each semilocal method, also from one random shake, which found nothing lower by over 0.02 eV.", "method": {"r²SCAN+rVV10": "Plane-wave PAW in the DFT code, with a cutoff of 450 eV (the middle of a smooth one), 3 × 3 k-points centred on Γ, Gaussian smearing of 0.15 eV extrapolated to zero, and a dipole correction. Sites and saddles were run without spin, unless a test of each found a lower magnetic state. Each site and saddle is converged to 0.03 eV/Å on DFT's own forces, and each saddle's DFT curvature along its path is negative or nearly zero, unless a doubt says otherwise. Forces had an SCF tolerance of 1e-6 eV an atom, which is looser than the default. Each energy had the default, and the program's search for lower electronic states.", "rev-vdW-DF2": "Converged in the same way in the same cell, with a cutoff of 420 eV. Its points began at r²SCAN+rVV10's, and it had no search of its own for other sites or paths.", "RPBE": "Converged in the same way in the same cell, with a cutoff of 420 eV. Its points began at r²SCAN+rVV10's, and it had no search of its own for other sites or paths.", "search": "The learned potential PET-MAD-S v1.6.0, corrected to this case's 28 r²SCAN+rVV10 points, proposed the structures. From 6 unlike places it found 1 site and traced 2 paths between sites. Exchange with the surface's atoms isn't covered. Every energy here is DFT's, but which sites a saddle joins, and the stability of each point in other directions, rest on that corrected potential.", "left_out": "The energies have no zero-point or thermal part, and no spin–orbit coupling. The cell is neutral, and the surface has no defects but those named."}, "known_errors": ["Against 87 measured barriers on flat faces, mostly of metals, r²SCAN+rVV10's median error is 26% (0.08 eV), more often too high than too low, which misses our mark of 20%. Between cases that share an adatom or a substrate and differ by over 0.1 eV, it has the right order in 169 of 186 pairs, with a mean error of 47% of the mean difference. The measurements have errors too, and those of different laboratories sometimes differ severalfold. Only 9 of them aren't on metals (Ge(001), Si(001), TiO2(110), graphene), and there the median error is 31% (0.09 eV), or 26% in PBEsol.", "Against 26 measured adsorption energies of metal atoms, nearly all on metals, r²SCAN+rVV10's median error is 26% (0.53 eV; always guessing the measured median gives 15%), and it binds too strongly in 21. That misses our mark of 10%.", "A harder search from other starts, begun on another potential, was made for 19 random cases of this sort (4 slower ones, on the less symmetric faces above all, had not ended, and may do worse). It changed 1 of 18 barriers by over 0.03 eV (+0.12 eV), and 3 more had a value in only one of the searches. Rearranged structures are only met by chance, and it met one over 0.1 eV below the usual search's lowest in 4 of those cases. In one its lowest site was 0.1 eV (3%) lower.", "Thicker or wider slabs of this sort weren't tried with an adatom."], "meanings": "An adsorption energy is from the clean slab and the free atom, and is negative where the atom binds. A barrier for hopping is the highest saddle on the lowest route that was found from the adatom's lowest site to a copy of it, less that site's energy. A structure counts as rearranged, and not as a site, if an atom of the slab has left its place, or if the adatom lies over 2 Å below where it would touch the slab from above (by covalent radii).", "energies_eV": {"barrier for hopping, in the easiest direction": {"r²SCAN+rVV10": 0.187, "rev-vdW-DF2": 0.216, "RPBE": 0.182}, "adsorption energy": {"r²SCAN+rVV10": -5.453, "rev-vdW-DF2": -5.291, "RPBE": -4.869}}, "agreement_between_methods": ["The barrier for hopping spans 0.034 eV among these 3 methods, or 17% of their mean size.", "The adsorption energy spans 0.584 eV among these 3 methods, or 11% of their mean size.", "They agree on the sign of each energy that more than one of them gives."], "rates_per_second": {"about": "At 25, 100, 250 and 400 °C, for crossing one copy of that saddle from the site that its barrier counts from, by transition-state theory with no tunnelling or recrossing. Every method takes r²SCAN+rVV10's prefactors, which treat the adatom alone, on a held slab, as a quantum harmonic oscillator. The prefactors haven't been checked against measurements, and an error of 0.1 eV in a barrier changes a rate 49-fold at 25 °C and 5.6-fold at 400 °C.", "hopping, in the easiest direction": {"prefactor": "1.1e13, 9.7e12, 8.7e12, 8.3e12 (from vibrations of 3.6, 18.7 and 19.2 THz at the site, and 9.8 and 17.0 THz across the saddle)", "r²SCAN+rVV10": "7.5e9, 2.9e10, 1.4e11, 3.3e11", "rev-vdW-DF2": "2.4e9, 1.2e10, 7.2e10, 2.0e11", "RPBE": "9.1e9, 3.4e10, 1.5e11, 3.6e11", "fastest_over_slowest": "3.8, 2.9, 2.1, 1.8"}}, "routes_in_r²SCAN+rVV10": {"barrier for hopping, in the easiest direction": "Routes of this height span the whole plane. On the corrected potential one of them has 2 moves, of 1.9 and 1.0 Å, and advances by (0.0, 2.9) Å."}, "sites_and_saddles_in_r²SCAN+rVV10": {"lowest site": {"nearest_neighbours_A": "2 W at 2.07", "height_over_the_clean_slab's_outermost_atom_A": 1.34, "most_displaced_atom_of_the_slab": "W, by 0.13 Å", "adatom's_Bader_charge_e": -0.7, "adatom's_Hirshfeld_moment_muB": 0.0, "change_in_the_work_function_eV": -0.08, "atoms_around_the_adatom_A": "B 0.00 0.00 0.00; W 0.25 1.58 -1.31; W 0.25 -1.58 -1.31; W -2.26 0.00 -1.30; C -0.60 0.00 -2.67; W 2.76 0.00 -1.30; C 1.93 -1.45 -2.68; C 1.93 1.45 -2.68; W -2.26 2.91 -1.35; W -2.27 -2.91 -1.35; C -0.63 2.95 -2.73; C -0.63 -2.95 -2.73"}, "saddle of the hop": {"energy_over_the_lowest_site_eV": 0.187, "nearest_neighbours_A": "1 W at 2.13, 1 W at 2.14, 1 W at 2.15", "height_over_the_clean_slab's_outermost_atom_A": 1.32, "most_displaced_atom_of_the_slab": "W, by 0.06 Å", "adatom's_Bader_charge_e": -0.9, "adatom's_Hirshfeld_moment_muB": 0.0, "change_in_the_work_function_eV": -0.28, "adatom's_rough_share_of_the_motion_along_the_path": 0.71, "atoms_around_the_adatom_A": "B 0.00 0.00 0.00; W 1.70 0.00 -1.28; W -0.89 1.48 -1.27; W -0.88 -1.49 -1.27; C 0.82 1.46 -2.65; C 0.82 -1.46 -2.65; C -1.71 0.00 -2.65; W 1.68 2.94 -1.32; W 1.68 -2.94 -1.33; W -3.41 0.00 -1.33"}}, "clean_surface": {"work_function_eV": {"r²SCAN+rVV10": 5.18, "rev-vdW-DF2": 5.11, "RPBE": 4.81}, "top_layer's_d_band_centre_from_the_Fermi_level_eV": {"r²SCAN+rVV10": {"W": 0.45}}}, "free_atom": {"moment_muB": {"r²SCAN+rVV10": 1.0, "rev-vdW-DF2": 1.0, "RPBE": 1.0}}, "run_times": ["r²SCAN+rVV10 relaxation of a clean slab (84 atoms): 477 s on 16 vCPUs (Intel Xeon).", "search for sites and paths on the learned potential PET-MAD-S v1.6.0 (85 atoms): 127 s on 8 vCPUs (AMD EPYC).", "r²SCAN+rVV10 single points that steer the search in the DFT code, 2 runs (85 atoms): 14 to 15 s each on one H100.", "search for sites and paths on the learned potential PET-MAD-S v1.6.0, corrected to the DFT points so far, 3 runs (85 atoms): 133 to 552 s each on 8 vCPUs (AMD EPYC).", "r²SCAN+rVV10 points that settle a minimum, and its search for lower states, in the DFT code (85 atoms): 58 s on one H100.", "r²SCAN+rVV10 points that settle a saddle, and its search for lower states, in the DFT code, 2 runs (85 atoms): 81 to 93 s each on one H100.", "r²SCAN+rVV10 single point of a clean slab, with the search for lower states, in the DFT code (84 atoms): 567 s on 16 vCPUs (AMD EPYC).", "r²SCAN+rVV10 states of a free atom in the DFT code (1 atoms): 117 s on 8 vCPUs (AMD EPYC).", "r²SCAN+rVV10 single points for the adatom's vibrations in the DFT code, 2 runs (85 atoms): 21 to 26 s each on one H100.", "rev-vdW-DF2 relaxation of a clean slab, 2 runs (84 atoms): 36 to 369 s each on 16 vCPUs (AMD EPYC).", "rev-vdW-DF2 single point of a clean slab, with the search for lower states, in the DFT code (84 atoms): 295 s on 16 vCPUs (AMD EPYC).", "rev-vdW-DF2 states of a free atom in the DFT code (1 atoms): 83 s on 8 vCPUs (AMD EPYC).", "rev-vdW-DF2 points that settle a minimum, and its search for lower states, in the DFT code (85 atoms): 67 s on one H100.", "rev-vdW-DF2 points that settle a saddle, and its search for lower states, in the DFT code, 2 runs (85 atoms): 35 to 59 s each on one H100.", "RPBE relaxation of a clean slab, 2 runs (84 atoms): 22 to 275 s each on 16 vCPUs (AMD EPYC).", "RPBE single point of a clean slab, with the search for lower states, in the DFT code (84 atoms): 259 s on 16 vCPUs (AMD EPYC).", "RPBE states of a free atom in the DFT code (1 atoms): 189 s on 8 vCPUs (Intel Xeon).", "RPBE points that settle a minimum, and its search for lower states, in the DFT code (85 atoms): 61 s on one H100.", "RPBE points that settle a saddle, and its search for lower states, in the DFT code, 2 runs (85 atoms): 51 to 57 s each on one H100."]}